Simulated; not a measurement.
{"formula": "HgIn2NpCl6", "space_group": "R3", "property": "effective masses", "method": {"name": "r²SCAN+rVV10 without spin–orbit coupling or phonons, as the bare bands' conductivity masses, averaged over each edge's carriers at 300 K", "program": "The DFT code and BoltzTraP2 26.3.1", "known_error": "We have no test on magnets or on bands as narrow as its electrons', whose masses depend strongly on the functional, and whose real carriers often hop as small polarons."}, "notes": ["A carrier's mass is the harmonic mean over directions.", "The distance to the next band is the least at one k-point, among the states within 0.1 eV of the edge.", "A density-of-states mass is that of one band with both spins which would hold as many carriers.", "The moments are held in their order, which a real crystal may have lost at 300 K. Another order, even of nearly the same energy, can halve or double a heavy mass.", "Values are capped at 50 mₑ. A heavier mass is only rough, and the interpolation's noise can make it far too light.", "In reality an actinide's 5f bands are much changed by spin–orbit coupling and by correlation, which are left out, so the figures for any edge that is made of them are only a rough guide.", "Coordinates of k are in the reciprocal axes of the conventional cell.", "The remaining notes are on the crystal's structure and ground state.", "A partly filled 5f shell has several states in r²SCAN, and a calculation can end in one that is up to 0.1 eV per atom above the lowest, with another gap and another ranking of the magnetic orders.", "The ground state's moments on neptunium are the spins alone, without the orbital moments that spin–orbit coupling brings. The real moments on neptunium, and their order, may be quite different, or they may vanish.", "r²SCAN puts the filled 5f levels of neptunium too high and the empty ones too low, so the real gap may be much wider than r²SCAN's, as it was by 1.5 to 2 eV in our tests of three dioxides.", "r²SCAN+rVV10 can choose the wrong magnetic order, or give one to a crystal that really has none."], "caution": "Some of these results are doubtful; see the notes after them.", "structure": {"cell": {"a": 7.269, "c": 22.682}, "sites": [["Hg", "3a", 0, 0, 0], ["In", "3a", 0, 0, 0.149], ["In", "3a", 0, 0, 0.6886], ["Np", "3a", 0, 0, 0.5123], ["Cl", "9b", 0.0946, 0.3286, 0.4458], ["Cl", "9b", 0.1008, 0.764, 0.2451]], "relaxed_in": "r²SCAN+rVV10", "starting_structure": "a calculated one from the Alexandria database"}, "values": {"electron_mass_mₑ": 29, "electron_masses_by_direction_mₑ": {"in the ab plane": 21, "along c": "over 50"}, "electron_density_of_states_mass_mₑ": 16, "effective_density_of_conduction_states_at_300_K_per_cm3": 1.6e+21, "conduction_bottom_at": "zone-boundary point k = (0, 0.5, 1)", "distance_to_the_next_conduction_band_of_its_spin_eV": 0.01, "distance_to_the_conduction_bottom_of_the_other_spin_eV": 0.49, "hole_mass_mₑ": 2.8, "hole_masses_by_direction_mₑ": {"in the ab plane": 6.4, "along c": 1.3}, "hole_density_of_states_mass_mₑ": 2.7, "effective_density_of_valence_states_at_300_K_per_cm3": 1.1e+20, "valence_top_at": "Γ", "distance_to_the_next_valence_band_of_its_spin_eV": 0.42, "distance_to_the_valence_top_of_the_other_spin_eV": 0.09}, "ground_state": {"method": "r²SCAN+rVV10", "program": "dft", "energy_above_hull_meV_per_atom": 172, "magnetic_order": "ferromagnetic", "kind_of_order_is_decided_in_this_method": false}, "notes_on_the_results": {"notes": ["Electrons, whose edge lies at the zone-boundary point k = (0, 0.5, 1): 20.8 mₑ in the ab plane and 150 along c, with a harmonic mean of 29.1. Their density-of-states mass, that of one band with both spins which would hold as many carriers as all their valleys do, is 16.1 mₑ. At the edge's own wavevector, the next band of its spin lies 0.04 eV higher. Among the states within 0.1 eV of the edge, that vertical distance falls to about 0.01 eV. The other spin's edge lies about 0.49 eV higher.", "The gap of these bands, 1.19 eV, is well under HSE06's, 2.05, so their edges may be other states than the real ones, or have other shapes.", "The remaining notes are on the crystal's structure and ground state.", "The crystal's relaxation moved far from the starting structure.", "The magnetic order is undecided, since the lowest states are too close to rank with confidence. The spins lie 7.3 Å or more apart and hardly couple, so they would be paramagnetic at all but the lowest temperatures.", "The gap depends on the order: in r²SCAN+rVV10 and on the same k-points, another state, with opposed spins and no net moment, has a gap that is 0.07 eV wider."]}, "run_times": {"this_property": ["r²SCAN+rVV10 single point with band energies, 5 runs (10 atoms, 128 k-points, spin-polarised): from 80 s (bands at 35 k-points) to 3.4 min (bands at 320 k-points) on 16 vCPUs (Intel Xeon), summing to 12 min.", "BoltzTraP2, band interpolation and Boltzmann transport (10 atoms, 7 bands, 357 irreducible k-points): 5 s on 4 vCPUs (Intel Xeon).", "Together these used 3.2 vCPU-hours."]}}